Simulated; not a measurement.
{"formula": "K3NaTe2", "space_group": "Ibam", "property": "refractive index and optical absorption", "method": {"name": "r²SCAN+rVV10 by independent particles, moved to HSE06's gap, without excitons, local fields, phonons or spin–orbit coupling", "program": "dft", "known_error": "In our tests on 54 crystals with direct gaps over 1.2 eV, it missed the refractive index measured below the gap by 3% on average, while Abbe numbers were about a quarter too high, and absorption near the edge was often only half the measured."}, "notes": ["If p, d or f levels of Te form a band edge, spin–orbit coupling mixes them, which can shrink the spread between polarisations.", "The onsets share the error of HSE06's gap. In our tests on 150 semiconductors to which it gave 1 to 4 eV, HSE06 missed the measured gap by 0.3 eV on average, and was up to about 1 eV too narrow in ionic ones.", "The remaining notes are on the crystal's structure and ground state.", "The gap in r²SCAN+rVV10 is typically 20 to 30% too narrow, by our tests.", "With spin–orbit coupling a gap in r²SCAN+rVV10 is usually too narrow, so it needn't be nearer the real one than the gap without."], "caution": "Some of these results are doubtful; see the notes after them.", "values": {"refractive_index_at_long_wavelengths": 2.01, "electronic_permittivity": 4.02, "refractive_index_at_589_nm": 2.15, "refractive_index_at_589_nm_by_polarisation": {"along a": 2.14, "along b": 2.16, "along c": 2.14}, "birefringence_at_long_wavelengths": 0.023, "birefringence_at_589_nm": 0.024, "abbe_number": 8.4, "onset_of_direct_absorption_at_1_per_μm_eV": 2.81, "onset_above_band_gap_eV": 0.03, "onset_of_direct_absorption_at_10_per_μm_eV": 3.72, "direct_absorption_at_589_nm_per_μm": 0, "efficiency_of_an_ideal_solar_cell_0.5_μm_thick_by_direct_absorption_percent": 6.8}, "structure": {"cell": {"a": 7.412, "b": 17.098, "c": 7.157}, "sites": [["K", "4a", 0, 0, 0.25], ["K", "8j", 0.2374, 0.3203, 0], ["Na", "4b", 0.5, 0, 0.25], ["Te", "8j", 0.2259, 0.6182, 0]], "relaxed_in": "r²SCAN+rVV10", "starting_structure": "a calculated one from the Alexandria database"}, "ground_state": {"method": "r²SCAN+rVV10", "program": "dft", "energy_above_hull_meV_per_atom": 38, "magnetic_order": "none"}, "notes_on_the_results": {"notes": ["Every transition is moved up by 0.29 eV, which makes the least direct gap 2.78 eV, as in HSE06. That is also its band gap.", "The transition across r²SCAN+rVV10's least direct gap, at Γ, is allowed: its Kane energy 2|p|²/m is 4.43 eV, as a mean over polarisations (6.7 along a, 0.00 along b and 6.5 along c). That is summed over the 2 transitions within about 0.03 eV of the lowest.", "Some polarisation reaches 1 per μm at 2.79 eV, and at 3.04 eV all of them do, a spread of 0.25 eV. By axis, it is first reached at 2.79 eV along a, 3.04 eV along b and 2.79 eV along c.", "Up to 10 eV, the mean ε₂, smoothed by 0.1 eV, has peaks of 8.2 at 4.6 eV and 5.3 at 6.1 eV.", "Sunlight (AM1.5G) offers 3.3 mA/cm² above the band gap of 2.78 eV, of which a film 500 nm thick on a mirror, with no reflection at its front, absorbs 3.0. With only the radiative loss of a perfect absorber with that gap, a film's efficiency would be 6.8%.", "Spin–orbit coupling, which is left out, narrows the least direct gap by 0.24 eV, and may move the onsets by as much. The Abbe number would be lower, with the edge so near to blue light."]}, "run_times": {"this_property": ["HSE06 single point with band energies (12 atoms, 32 k-points, bands at 3 k-points): 24 s on 16 vCPUs (Intel Xeon).", "r²SCAN+rVV10 single point with independent-particle optics (12 atoms, 36 k-points, 18-point k-mesh for the optics, 145 bands, k·p interpolation between the k-points): 1.8 min on 4 vCPUs (Intel Xeon).", "r²SCAN+rVV10 single point with independent-particle optics (12 atoms, 36 k-points, 1 k-point for the optics, 26 empty bands): 56 s on 4 vCPUs (Intel Xeon).", "Together these used 17 vCPU-minutes."]}}